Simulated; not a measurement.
{"formula": "Na2AgPbF6", "space_group": "R3", "property": "relaxed structure and formation energy", "method": {"name": "r²SCAN", "program": "dft", "known_error": "On oxides and halides in our tests, it missed measured formation enthalpies by 0.07 eV per atom and volumes by 1% on average. Its competing phases and elements may have used any of our builds. Put on one zero, their energies agreed within 0.13 meV per atom in nine of ten, but about one magnetic run in fifty ended in another state."}, "notes": ["A learned potential took the relaxation's first steps, and DFT finished it. No distortion of lower symmetry was looked for, except any that an order of spins or orbitals brings, so the crystal may be unstable against one.", "The values with spin–orbit coupling rest on a further run, with no atom moved. All the others leave it out. In our tests on four compounds of Pb, formation energies lay 0.12 eV per atom below measured enthalpies on average without the coupling, and 0.03 below with it.", "The hull is built from a list of measured and predicted phases of these elements, in the same method. Most of those were relaxed by a learned potential and then loosely by DFT, which in a few left the potential's cell as it was.", "In our tests the cohesive energies of 22 transition metals missed by 0.4 eV per atom on average, and a compound carries its elements' errors in proportion.", "Without spin–orbit coupling, which lowers free atoms of Tl, Pb, Bi and Po, the cohesive energy is too high.", "The states at the Fermi level are averaged over about 0.1 eV.", "A label such as Na1 counts that element's sites, in the structure's order.", "The formation energy is relative to bcc Na, fcc Ag, fcc Pb and F₂ molecules.", "Our list of phases has no other structure of this formula, so none was compared."], "caution": "Some of these results are doubtful; see the notes after them.", "values": {"formation_energy_eV_per_atom": -2.301, "energy_above_hull_meV_per_atom": 65, "cohesive_energy_eV_per_atom": 3.61, "band_gap_eV": 0.0, "states_at_fermi_level_per_eV_per_atom": 0.28, "unenhanced_sommerfeld_coefficient_mJ_per_K2_per_mol_of_atoms": 0.65, "density_g_per_cm3": 5.17, "volume_Å3_per_atom": 15.25, "magnetic_order": "none", "formation_energy_with_spin_orbit_eV_per_atom": -2.267, "band_gap_with_spin_orbit_eV": 0.0, "states_at_fermi_level_with_spin_orbit_per_eV_per_atom": 0.28, "dimensions_of_bonding": 3, "is_polar": true, "nearest_neighbours_Å": {"Na–F": 2.26, "Pb–F": 2.3, "Ag–F": 2.33}, "neighbours": {"Na1": "6 F (3 at 2.27 and 3 at 2.37 Å) [NaF₆ octahedron, angles 78 to 106°]", "Na2": "6 F (3 at 2.26 and 3 at 2.38 Å) [NaF₆ octahedron, angles 76 to 104°]", "Ag": "6 F (3 at 2.33 and 3 at 2.35 Å) [AgF₆ octahedron, angles 79 to 102°]", "Pb": "6 F (3 at 2.30 and 3 at 2.31 Å) [PbF₆ octahedron, angles 79 to 104°]", "F1": "2 Na at 2.26 and 2.37 Å, 1 Pb at 2.30 Å and 1 Ag at 2.35 Å", "F2": "2 Na at 2.27 and 2.38 Å, 1 Pb at 2.31 Å and 1 Ag at 2.33 Å"}, "shortest_distances_of_other_pairs_Å": {"Na–Ag": 3.22, "Na–Pb": 3.24}, "lowest_mixture_of_other_formulas": [{"formula": "Na2PbF6", "space_group": "P4_2/mnm", "share_of_atoms": 0.45, "formation_energy_eV_per_atom": -2.577, "structure_is_by_analogy": true}, {"formula": "NaAgF2", "space_group": "P6_3/mmc", "share_of_atoms": 0.4, "formation_energy_eV_per_atom": -2.056, "structure_is_by_analogy": true}, {"formula": "PbF2", "space_group": "Fm-3m", "share_of_atoms": 0.15, "formation_energy_eV_per_atom": -2.557, "structure_is_from": "the Materials Project"}], "energy_above_that_mixture_meV_per_atom": 65}, "structure": {"cell": {"a": 5.866, "c": 15.359}, "sites": [["Na", "3a", 0, 0, 0], ["Na", "3a", 0, 0, 0.5001], ["Ag", "3a", 0, 0, 0.2097], ["Pb", "3a", 0, 0, 0.711], ["F", "9b", 0.0362, 0.6623, 0.7725], ["F", "9b", 0.0441, 0.3779, 0.2757]], "relaxed_in": "r²SCAN", "before_relaxation": {"source": "a calculated one from the Alexandria database", "space_group": "R3", "cell": {"a": 5.958, "c": 15.847}, "sites": [["Na", "3a", 0, 0, 0], ["Na", "3a", 0, 0, 0.4997], ["Ag", "3a", 0, 0, 0.208], ["Pb", "3a", 0, 0, 0.7085], ["F", "9b", 0.0379, 0.6713, 0.7739], ["F", "9b", 0.0429, 0.372, 0.2763]]}}, "notes_on_the_results": {"notes": ["Through its 6 F, Na1 shares a face with 1 Ag, edges with 3 Pb, and corners with 6 Na (Na–F–Na 131 to 133°) and 3 Ag. Through its 6 F, Na2 shares a face with 1 Pb, edges with 3 Ag, and corners with 6 Na (Na–F–Na 131 to 133°) and 3 Pb. Through its 6 F, Ag shares a face with 1 Na, edges with 3 Na, and corners with 3 Na and 6 Pb. Through its 6 F, Pb shares a face with 1 Na, edges with 3 Na, and corners with 3 Na and 6 Ag.", "No lower state came from starting with parallel or opposed spins.", "In our runs, under 1% of the halogen-rich crystals that began from a measured structure were metals without moments. So the real crystal may distort, split its valences or take moments, and have a gap, though HSE06 seldom opened one in such a metal's own structure."]}, "run_times": {"relaxation_and_ground_state": ["The learned potential PET-MAD, first guess at the structure, which DFT may not use (10 atoms): 12 s on 4 vCPUs (AMD EPYC).", "r²SCAN single point, 6 runs (10 atoms): from 9 s (128 k-points, light settings) to 24 s (4×4×4 k-mesh, spin-polarised) on 4 vCPUs (Intel Xeon), summing to 96 s.", "r²SCAN single point, 4 runs: from 5 s (10 atoms, 9×9×9 k-mesh) to 18 s (20 atoms, 64 k-points, spin-polarised, light settings) on 16 vCPUs, summing to 53 s.", "r²SCAN relaxation (10 atoms, 320 k-points, 6 steps): 5 s on 16 vCPUs (AMD EPYC).", "r²SCAN single point with band energies (10 atoms, 7×7×7 k-mesh, bands at 246 k-points): 24 s on 16 vCPUs (Intel Xeon).", "r²SCAN single point with density of states (10 atoms, 5×5×5 k-mesh, 10×10×10 k-mesh for the density of states): 16 s on 16 vCPUs (Intel Xeon).", "r²SCAN+SOC single point with density of states (10 atoms, 5×5×5 k-mesh, 10×10×10 k-mesh for the density of states): 45 s on 16 vCPUs (Intel Xeon).", "Together these used 45 vCPU-minutes."]}}